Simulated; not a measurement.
{"title": "On LiF(100), AlCl(CH₃)₂ hands one CH₃ to one Li atom, and leaves with one of the surface's halogen atoms", "sort": "barrier of a ligand exchange", "process": "A model of a step in thermal atomic layer etching. Materials and reagents are varied systematically, so this pair needn't be a known or workable etch.", "equation": "F* + AlCl(CH₃)₂ → CH₃* + AlFCl(CH₃)", "notation": "A star marks what is bound to the surface. Each gas is the one written molecule, though some would condense or form dimers, as those of Al and Ga do strongly.", "surface": "LiF(100). The reacting atom is one of the top Li atoms, chosen for its low coordination. It starts with 5 F as neighbours, of which no F is terminal. Only paths that hand the ligand to that atom were searched.", "series": [{"series": "On fluorides and fluorinated surfaces, AlCl(CH₃)₂ hands one CH₃ to a metal atom, and leaves with one of the surface's halogen atoms", "what_changes": "the surface", "here": "LiF(100)"}, {"series": "On LiF(100), a reagent hands one CH₃ to one Li atom, and leaves with one of the surface's halogen atoms", "what_changes": "the reagent", "here": "AlCl(CH₃)₂"}, {"series": "On LiF(100), a compound of Al hands one CH₃ to one Li atom, and leaves with one of the surface's halogen atoms", "what_changes": "the ligands that stay", "here": "AlCl(CH₃)₂"}], "method": {"slab": "The slab was cut from the crystal, at r²SCAN+rVV10's lattice, as a stoichiometric and nonpolar one whose ending the learned potential PET-MAD chose. Both its sides were relaxed in r²SCAN+rVV10 before its lowest atoms were held. For this record DFT relaxed all but the 60 held atoms of the slab's 150 (Li₇₅F₇₅), in a periodic cell of 11.58 by 11.58 Å at 118° (1.18 nm²) that is 25 Å high.", "dft": "Plane-wave PAW DFT, with a cutoff of 570 eV (around which the plane waves fade out), the Γ point alone, Gaussian smearing of 0.02 eV and a dipole correction. Each gas is one molecule in a box, at the same cutoff. Structures were converged on r²SCAN+rVV10's own forces, to 0.03 eV/Å unless a doubt says otherwise, by our optimiser, in which a learned potential only chooses the next point. Each energy is then a single point with a search for lower electronic states, magnetic ones included. The values in HSE06-D3(BJ), rev-vdW-DF2, RPBE and ωB97M-V are such single points on r²SCAN+rVV10's structures, and not those methods' own minima or saddles. RPBE has no dispersion term, so can put a state that dispersion binds, as it does a large adsorbed molecule, far too high. The values on a finer k-mesh are single points on the same structures.", "search": "Paths were searched with the potential PET-MAD (PET-MAD-S 1.6, learned from r²SCAN without spin), with D3(BJ) added. From 32 choices of reacting atoms it relaxed 253 poses with the bonds half made, tried to climb from 36 of them to saddles, and drove the bonds from 20 other starts, and found 26 paths, repeats included. The choices were of these sorts: Al goes to a bridging F of the same Li atom; Al goes to a bridging F that isn't bonded to that Li atom. 2 of the lowest paths were then tried in DFT. The record gives one that runs downhill from the gas if there is one, and otherwise the lowest, preferring those without side reactions. Each saddle has a negative curvature in DFT, and was followed down on both sides. A lower path, or another reaction altogether, may exist. Any barrier between the gas and the path's start wasn't searched for in DFT. Where a path's products lie above its saddle, it was ranked mostly by their energy in the potential. The potential also searched for deeper bound states, from about 30 starts in which the ligand had already passed. In r²SCAN+rVV10, none had a rise to the products over 0.1 eV above the path's largest.", "zero_point_terms": "They are harmonic, from the vibrations of 20 atoms at and around the reacting bonds, with all the others held.", "warnings": "The optimiser's points go through the program's interface for dynamics, which can warn of a trajectory's energy whenever the search jumps to an unrelated structure. A real change of electronic state at a given structure shows against its single point, and is then listed as a doubt."}, "known_errors": ["This sort missed our check against the temperatures at which chlorosilanes begin to exchange Cl for F on fluoride powders, which tests only an order. Over 14 cases, the path's highest point over the free reagent in r²SCAN+rVV10 put 16 of 22 like pairs (73%) in the measured order, where the mark was 75% and chance gives 50%. No other reagent or sort of surface was tested. Si(CH₃)₄, which doesn't react, lay above SiCl₄ on 5 of the 5 fluorides that have both values, where the mark was 5 of 6. No single step's measured barrier was found.", "A search with twice the effort and another seed led DFT to a highest saddle or a product over 0.1 eV lower in 8 of 28 repeated cases (by up to 1.19 eV), and to another sort of outcome in 3. On bare oxides alone, it found a lower one in 4 of 7. A finer k-mesh changed 14 cases' energies by 0.003 eV on average (0.4% of their mean size), and by at most 0.01.", "Molecules and crystals passed our check of the changes between like cases, against measured or tabulated enthalpies, which include the vibrations that these energies lack. r²SCAN+rVV10's mean errors, with their shares of the enthalpies' mean size, were 0.17 eV (5%) for 19 sublimations of halides, 0.10 eV (9%) for 13 gaseous dimers and adducts, 0.31 eV (33%) for 9 gas reactions that each exchange two to four F for Cl (half of it from InF₃ alone) and 0.33 eV (35%) for 4 reactions that form gaseous acetylacetonates. In the first two groups its values mostly lie above the enthalpies. On r²SCAN+rVV10's structures the four shares were 4, 8, 50 and 52% in HSE06-D3(BJ); 11, 10, 39 and 46% in rev-vdW-DF2; 43, 42, 41 and 53% in RPBE; 4, 5, 35 and 24% in ωB97M-V.", "Energies are electronic ones, extrapolated to no smearing, with no zero-point, thermal or entropy terms and no spin–orbit coupling. They hold for this slab and coverage, and the slab's size wasn't varied for this case."], "doubts": ["Some of these results are doubtful; see the notes after them."], "reacting_bonds": {"site_and_mechanism": "Al goes to a bridging F of the same Li atom", "bonds_to_form": ["C157–Li52", "Al151–F124"], "bonds_to_break": ["Al151–C157"], "bonds_free_to_break_or_stay": ["F124–Li52"]}, "outcome": "One saddle was found on the path. The step's largest rise is from the adsorbed complex to the products apart.", "values": [{"quantity": "barrier", "definition": "The energy of the saddle less that of the adsorbed complex. The path itself starts 0.95 eV above the latter, and no barrier between those two was calculated.", "eV": {"r²SCAN+rVV10": 2.08, "HSE06-D3(BJ)": 2.1, "rev-vdW-DF2": 2.14, "RPBE": 2.28, "ωB97M-V": 2.07, "r²SCAN+rVV10 on a finer k-mesh": 2.08}, "agreement": "The slab's 4 methods with dispersion span 0.07 eV, or 3% of r²SCAN+rVV10's value.", "zero_point_term_to_add_eV": {"r²SCAN+rVV10": 0.0}}, {"quantity": "saddle's energy from the gas", "definition": "The energy of the saddle less that of the reactants apart. It's negative where the saddle lies below the gas's level.", "eV": {"r²SCAN+rVV10": 0.63, "HSE06-D3(BJ)": 0.44, "rev-vdW-DF2": 0.95, "RPBE": 1.82, "ωB97M-V": 0.69, "r²SCAN+rVV10 on a finer k-mesh": 0.63}, "agreement": "The slab's 4 methods with dispersion agree on the sign, and span 0.51 eV, or 81% of r²SCAN+rVV10's value. RPBE, without dispersion, has the same sign as r²SCAN+rVV10.", "zero_point_term_to_add_eV": {"r²SCAN+rVV10": 0.05}}, {"quantity": "reverse barrier", "definition": "The energy of the saddle less that of the path's end.", "eV": {"r²SCAN+rVV10": 0.66, "HSE06-D3(BJ)": 0.65, "rev-vdW-DF2": 0.65, "RPBE": 0.78, "ωB97M-V": 0.65, "r²SCAN+rVV10 on a finer k-mesh": 0.66}, "agreement": "The slab's 4 methods with dispersion span 0.01 eV, or 2% of r²SCAN+rVV10's value.", "zero_point_term_to_add_eV": {"r²SCAN+rVV10": -0.01}}, {"quantity": "largest rise", "definition": "Each method's own largest rise from one state to a later one, between the reactants and the products, among the states that it calculated. In r²SCAN+rVV10 it's from the adsorbed complex to the products apart.", "eV": {"r²SCAN+rVV10": 3.09, "HSE06-D3(BJ)": 3.24, "rev-vdW-DF2": 2.83, "RPBE": 2.28, "ωB97M-V": 3.0, "r²SCAN+rVV10 on a finer k-mesh": 3.09}, "agreement": "The slab's 4 methods with dispersion span 0.41 eV, or 13% of r²SCAN+rVV10's value.", "zero_point_term_to_add_eV": {"r²SCAN+rVV10": -0.07}}, {"quantity": "adsorption energy", "definition": "The energy of the adsorbed complex less that of the reactants apart. It's negative where the gas binds. That state is a chemically bound adduct, with Al151–F124 formed. Only places near the reacting sites were searched.", "eV": {"r²SCAN+rVV10": -1.45, "HSE06-D3(BJ)": -1.65, "rev-vdW-DF2": -1.19, "RPBE": -0.46, "ωB97M-V": -1.38, "r²SCAN+rVV10 on a finer k-mesh": -1.45}, "agreement": "The slab's 4 methods with dispersion agree on the sign, and span 0.46 eV, or 32% of r²SCAN+rVV10's value. RPBE, without dispersion, has the same sign as r²SCAN+rVV10.", "zero_point_term_to_add_eV": {"r²SCAN+rVV10": 0.04}}, {"quantity": "reaction energy", "definition": "The energy of the products apart less that of the reactants apart. It's negative where the step releases energy. The surface after was relaxed from this path's end, and may not be in its lowest form.", "eV": {"r²SCAN+rVV10": 1.64, "HSE06-D3(BJ)": 1.58, "rev-vdW-DF2": 1.64, "RPBE": 1.71, "ωB97M-V": 1.62, "r²SCAN+rVV10 on a finer k-mesh": 1.64}, "agreement": "The slab's 4 methods with dispersion agree on the sign, and span 0.06 eV, or 4% of r²SCAN+rVV10's value. RPBE, without dispersion, has the same sign as r²SCAN+rVV10.", "zero_point_term_to_add_eV": {"r²SCAN+rVV10": -0.02}}, {"quantity": "reaction energy before anything leaves", "definition": "The energy of the path's end less that of the reactants apart.", "eV": {"r²SCAN+rVV10": -0.03, "HSE06-D3(BJ)": -0.21, "rev-vdW-DF2": 0.29, "RPBE": 1.04, "ωB97M-V": 0.04, "r²SCAN+rVV10 on a finer k-mesh": -0.03}, "agreement": "The slab's 4 methods with dispersion disagree on the sign, and span 0.50 eV.", "zero_point_term_to_add_eV": {"r²SCAN+rVV10": 0.06}}, {"quantity": "desorption energy of what leaves", "definition": "The energy of the products apart less that of the path's end. It includes the surface's relaxation afterwards, and no barrier to it was searched for.", "eV": {"r²SCAN+rVV10": 1.67, "HSE06-D3(BJ)": 1.79, "rev-vdW-DF2": 1.35, "RPBE": 0.67, "ωB97M-V": 1.58, "r²SCAN+rVV10 on a finer k-mesh": 1.67}, "agreement": "The slab's 4 methods with dispersion agree on the sign, and span 0.44 eV, or 26% of r²SCAN+rVV10's value. RPBE, without dispersion, has the same sign as r²SCAN+rVV10.", "zero_point_term_to_add_eV": {"r²SCAN+rVV10": -0.09}}], "rate_constants": {"about": "log₁₀ of rates in s⁻¹ over one saddle at one site, by harmonic transition-state theory. Each takes its method's energies, and r²SCAN+rVV10's quantum vibrations of the atoms that the zero-point terms cover, with those under 50 cm⁻¹ raised to that. The spread is that of the methods with dispersion. It isn't the whole error, since tunnelling, other paths, anharmonic motion and the other atoms' entropy are left out. None is given where a barrier is too low for the theory, or from a molecule that the method binds by under 3kT. They haven't been checked against measurements, and aren't rates of growth or etching.", "tables": [{"of": "From the gas over the saddle. It's for a free site and an ideal gas at 1 Torr, and holds while adsorbed molecules mostly desorb again. None is given where they would mostly fill the site. The products lie above this saddle, so the whole step can be far slower.", "rates": [{"celsius": 250, "log10_per_second": {"r²SCAN+rVV10": null, "HSE06-D3(BJ)": null, "rev-vdW-DF2": -11.0, "RPBE": -19.4, "ωB97M-V": -8.5}}, {"celsius": 350, "log10_per_second": {"r²SCAN+rVV10": -6.9, "HSE06-D3(BJ)": null, "rev-vdW-DF2": -9.4, "RPBE": -16.5, "ωB97M-V": -7.3}}]}, {"of": "From the adsorbed complex over the saddle. The molecule can desorb instead, so this doesn't rank gases by how readily they react. The products lie above this saddle, so the whole step can be far slower.", "rates": [{"celsius": 150, "log10_per_second": {"r²SCAN+rVV10": -13.3, "HSE06-D3(BJ)": -13.4, "rev-vdW-DF2": -13.9, "RPBE": -15.7, "ωB97M-V": -13.1}, "spread_in_decades": 0.8}, {"celsius": 250, "log10_per_second": {"r²SCAN+rVV10": -8.5, "HSE06-D3(BJ)": -8.7, "rev-vdW-DF2": -9.1, "RPBE": -10.5, "ωB97M-V": -8.4}, "spread_in_decades": 0.7}, {"celsius": 350, "log10_per_second": {"r²SCAN+rVV10": -5.3, "HSE06-D3(BJ)": -5.4, "rev-vdW-DF2": -5.8, "RPBE": -7.0, "ωB97M-V": -5.2}, "spread_in_decades": 0.6}]}, {"of": "Backwards from the path's end over the saddle. The molecule can desorb instead, so this doesn't rank gases by how readily they react.", "rates": [{"celsius": 150, "log10_per_second": {"r²SCAN+rVV10": 4.9, "HSE06-D3(BJ)": 5.1, "rev-vdW-DF2": 5.0, "RPBE": 3.5, "ωB97M-V": 5.0}, "spread_in_decades": 0.2}, {"celsius": 250, "log10_per_second": {"r²SCAN+rVV10": 6.4, "HSE06-D3(BJ)": 6.5, "rev-vdW-DF2": 6.5, "RPBE": 5.3, "ωB97M-V": 6.5}, "spread_in_decades": 0.1}, {"celsius": 350, "log10_per_second": {"r²SCAN+rVV10": 7.4, "HSE06-D3(BJ)": 7.5, "rev-vdW-DF2": 7.5, "RPBE": 6.5, "ωB97M-V": 7.5}, "spread_in_decades": 0.1}]}]}, "notes": ["The potential also found a route to the products apart with no saddle, whose top it puts at +1.4 eV, so the gas may be able to leave without crossing this one."], "states": {"about": "All of these are r²SCAN+rVV10's, unless a key names another method. An atom's number is its place in the cell, and a bonded neighbour is any atom within about 1.3 times the sum of the covalent radii, which at a saddle can be a mere contact. Energies count from the surface before the step, with any arriving gas far away. An imaginary wavenumber is from DFT's curvature along a direction that the optimiser's model gave, so its size is a lower limit. Stiff vibrations are the harmonic ones above 1300 cm⁻¹, of the atoms around the reacting bonds alone. A slab's gap and edges are those of the whole thin slab at its k-points, surface states and underside included, so they aren't the material's own. Where a molecule has no bound empty level, its LUMO is a state of its box. The dipole is the whole cell's, and is positive where its positive end is on top.", "in_order": [{"state": "the surface before the step", "is": "a minimum", "lengths_Å": {"F124–Li52": 1.99}, "bonded_neighbours_Å": {"Li52": "F110 1.95, F129 1.99, F124 1.99, F122 1.99, F123 1.99", "F124": "Li46 1.98, Li53 1.99, Li52 1.99, Li74 1.99, Li51 2.00"}, "bader_charges_e": {"Li52": 0.92, "F124": -0.91}, "gap_eV": {"r²SCAN+rVV10": 7.77, "HSE06-D3(BJ)": 8.75}, "band_edges_from_the_vacuum_eV": {"r²SCAN+rVV10": {"highest_filled": -8.18, "lowest_empty": -0.41}, "HSE06-D3(BJ)": {"highest_filled": -9.27, "lowest_empty": -0.53}}, "dipole_e_Å": -0.02}, {"state": "the arriving gas", "is": "a molecule of AlC₂H₆Cl", "lengths_Å": {"Al151–C157": 1.94}, "bonded_neighbours_Å": {"Al151": "C157 1.94, C153 1.94, Cl152 2.11", "C157": "H158 1.09, H159 1.09, H160 1.09, Al151 1.94"}, "bader_charges_e": {"Al151": 2.36, "C157": -0.77}, "homo_lumo_gap_eV": {"r²SCAN+rVV10": 5.82, "HSE06-D3(BJ)": 6.49}}, {"state": "the adsorbed complex", "is": "a minimum off the path, the lowest that was found with the gas whole, which may lie at another site", "energy_eV": -1.45, "lengths_Å": {"Al151–C157": 1.96, "Al151–F124": 1.84, "Cl152–Li53": 2.51}, "bonded_neighbours_Å": {"Li53": "F126 1.88, F123 2.01, F121 2.01, F109 2.08, F124 2.21, Cl152 2.51", "F124": "Al151 1.84, Li74 2.16, Li46 2.16, Li52 2.16, Li53 2.21", "Al151": "F124 1.84, C157 1.96, C153 1.96, Cl152 2.18", "Cl152": "Al151 2.18, Li53 2.51", "C157": "H158 1.09, H160 1.09, H159 1.10, Al151 1.96"}, "bader_charges_e": {"Li53": 0.91, "F124": -0.94, "Al151": 2.44, "Cl152": -0.86, "C157": -0.73, "sum over the atoms from the gas": 0.01}, "gap_eV": {"r²SCAN+rVV10": 5.34, "HSE06-D3(BJ)": 5.83}, "dipole_e_Å": -0.57, "other_bonds_since_the_reactants": "Li53–Cl152 formed, and Li51–F124 parted"}, {"state": "the path's start", "is": "a minimum", "energy_eV": -0.49, "lengths_Å": {"C157–Li52": 2.9, "Al151–F124": 3.03, "Al151–C157": 2.03, "F124–Li52": 4.57}, "other_bonds_since_the_reactants": "Li46–Cl152, Li65–F124, Li65–Cl152, Li71–F124, Li73–F124, Li74–C157, Li74–H159 and F135–Al151 formed, and Li46–F135, Li51–F124, Li53–F124, Li65–F135, Li71–F117, Li73–F135 and Li74–F135 parted"}, {"state": "the saddle", "is": "a saddle", "energy_eV": 0.63, "lengths_Å": {"C157–Li52": 2.79, "Al151–F124": 1.88, "Al151–C157": 2.58, "F124–Li52": 4.59}, "angles_deg": {"Al151–C157–Li52": 126, "F124–Li52–C157": 37, "C157–Al151–F124": 80, "Li52–F124–Al151": 84}, "imaginary_wavenumber_per_cm": 183, "bonded_neighbours_Å": {"Li52": "F129 1.84, F110 1.94, F123 1.96, F122 1.97, H158 1.99", "F124": "Al151 1.88, Li71 2.11, Li74 2.13, Li65 2.15, Li46 2.16, Li73 2.19", "Al151": "F135 1.73, F124 1.88, C153 1.97, Cl152 2.17", "C157": "H160 1.10, H158 1.10, H159 1.10, Li46 2.32, Li74 2.48"}, "bader_charges_e": {"Li52": 0.91, "F124": -0.95, "Al151": 2.49, "C157": -0.61}, "gap_eV": {"r²SCAN+rVV10": 4.37, "HSE06-D3(BJ)": 4.81}, "dipole_e_Å": -0.9, "other_bonds_since_the_reactants": "Li46–C157, Li52–H158, Li53–H159, Li65–F124, Li71–F124, Li73–F124, Li74–C157 and F135–Al151 formed, and Li46–F135, Li51–F124, Li53–F124, Li65–F135, Li73–F135 and Li74–F135 parted"}, {"state": "the path's end", "is": "a minimum", "energy_eV": -0.03, "lengths_Å": {"C157–Li52": 2.32, "Al151–F124": 1.8, "Al151–C157": 3.68, "F124–Li52": 4.6}, "bonded_neighbours_Å": {"Li52": "F129 1.92, F110 1.97, F123 2.00, F122 2.04, C157 2.32", "F124": "Al151 1.80, Li74 2.21, Li71 2.23, Li65 2.23, Li46 2.29", "Al151": "F135 1.69, F124 1.80, C153 1.93, Cl152 2.16", "C157": "H158 1.10, H160 1.10, H159 1.11, Li53 2.29, Li46 2.29, Li52 2.32, Li74 2.34"}, "bader_charges_e": {"Li52": 0.91, "F124": -0.94, "Al151": 2.5, "C157": -0.64}, "gap_eV": {"r²SCAN+rVV10": 4.63, "HSE06-D3(BJ)": 5.11}, "dipole_e_Å": -0.68, "other_bonds_since_the_reactants": "Li46–C157, Li46–H160, Li53–C157, Li53–H159, Li65–F124, Li65–Cl152, Li71–F124, Li74–C157 and 2 more formed, and Li46–F135, Li51–F124, Li53–F124, Li65–F135, Li73–F135 and Li74–F135 parted"}, {"state": "the surface after the step", "is": "a minimum", "lengths_Å": {"C157–Li52": 2.34}, "stiff_vibrations_per_cm": [1445, 1520, 2916, 2955, 2969], "bonded_neighbours_Å": {"Li52": "F129 1.95, F110 1.98, F122 2.01, F123 2.02, C157 2.34", "C157": "H160 1.10, H158 1.11, H159 1.11, Li46 2.31, Li74 2.33, Li53 2.33, Li52 2.34"}, "bader_charges_e": {"Li52": 0.91, "C157": -0.63}, "gap_eV": {"r²SCAN+rVV10": 4.57, "HSE06-D3(BJ)": 5.05}, "band_edges_from_the_vacuum_eV": {"r²SCAN+rVV10": {"highest_filled": -5.25, "lowest_empty": -0.68}, "HSE06-D3(BJ)": {"highest_filled": -5.84, "lowest_empty": -0.79}}, "dipole_e_Å": -0.19, "other_bonds_since_the_reactants": "Li46–C157, Li46–H160, Li53–C157, Li53–H159, Li74–C157 and Li74–H158 formed"}, {"state": "the leaving gas", "is": "a molecule of AlCH₃ClF", "lengths_Å": {"Al151–F124": 1.64}, "stiff_vibrations_per_cm": [1442, 1444, 3030, 3100, 3121], "bonded_neighbours_Å": {"F124": "Al151 1.64", "Al151": "F124 1.64, C153 1.92, Cl152 2.09"}, "bader_charges_e": {"F124": -0.89, "Al151": 2.44}, "homo_lumo_gap_eV": {"r²SCAN+rVV10": 6.89, "HSE06-D3(BJ)": 7.41}}]}, "structures": {"about": "Positions in Å of the reacting groups and the atoms that hold them, with the vacuum along +z. The minima and saddles are r²SCAN+rVV10's. The slab is periodic in its plane, so two bonded atoms may be printed a cell apart.", "the path's start": "Li46 9.47 3.61 14.17; Li52 5.62 5.91 13.97; Li53 6.38 2.89 13.97; Li65 11.93 4.42 14.07; Li71 11.20 7.15 14.36; Li73 10.23 5.45 12.01; Li74 8.68 6.67 14.00; F110 5.83 5.77 12.04; F122 6.82 7.45 13.99; F123 4.87 4.12 14.03; F124 10.16 5.39 13.89; F129 4.04 6.85 14.01; F135 10.26 6.88 16.04; Al151 9.42 5.59 16.81; Cl152 10.77 3.87 16.57; C153 9.04 5.98 18.68; H154 8.43 6.88 18.80; H155 8.52 5.17 19.18; H156 9.97 6.16 19.25; C157 7.73 5.10 15.80; H158 6.93 5.82 16.01; H159 7.73 4.93 14.71; H160 7.41 4.15 16.25", "the saddle": "Li46 9.26 3.60 14.19; Li52 5.64 5.88 13.94; Li53 6.37 2.92 13.95; Li65 12.03 4.39 14.06; Li71 11.43 7.25 14.14; Li73 10.23 5.46 12.01; Li74 8.39 6.63 13.99; F110 5.83 5.77 12.01; F122 6.75 7.50 13.94; F123 4.82 4.10 13.96; F124 10.21 5.53 14.20; F129 4.06 6.83 13.96; F135 11.39 6.80 15.95; Al151 9.94 5.87 16.03; Cl152 10.64 3.97 16.80; C153 8.75 7.18 16.88; H154 7.85 7.44 16.31; H155 8.39 6.79 17.84; H156 9.30 8.10 17.10; C157 7.69 4.75 15.45; H158 6.74 5.29 15.49; H159 7.41 3.68 15.39; H160 7.94 4.77 16.52", "the path's end": "Li46 9.17 3.59 14.00; Li52 5.72 5.81 13.97; Li53 6.42 3.00 13.95; Li65 12.07 4.34 14.09; Li71 11.38 7.34 14.12; Li73 10.24 5.46 11.88; Li74 8.44 6.59 14.00; F110 5.82 5.78 12.01; F122 6.79 7.54 13.97; F123 4.71 4.08 13.93; F124 10.25 5.50 14.66; F129 4.08 6.82 13.98; F135 11.50 7.30 16.03; Al151 10.71 5.84 16.37; Cl152 12.15 4.26 16.67; C153 9.32 6.01 17.69; H154 8.60 6.80 17.45; H155 8.76 5.10 17.88; H156 9.79 6.31 18.64; C157 7.46 4.73 15.04; H158 7.54 5.69 15.58; H159 6.50 4.38 15.45; H160 8.16 4.12 15.64"}, "notes_on_the_results": {"doubts": ["The path's start lies 0.95 eV above the adsorbed complex. No path up to it was converged, so a higher saddle may lie there.", "At the path's start F124 has already moved 2.7 Å, and bonded to a new metal atom. That move's saddle wasn't sought, and may be the higher one."]}, "run_times": ["search for a molecule's low forms with the learned potential OrbMol-v2, 2 runs (7 to 10 atoms): 16 to 21 s each on 8 vCPUs (AMD EPYC).", "search for the step's paths with the learned potential PET-MAD and D3(BJ) (160 atoms): 6,458 s on 16 vCPUs (AMD EPYC).", "r²SCAN+rVV10 relaxation, with the learned potential PET-MAD choosing the steps, 8 runs (150 to 160 atoms): 24 to 438 s each on 16 vCPUs (AMD EPYC, Intel Xeon).", "r²SCAN+rVV10 single point, with a search for lower electronic states, 14 runs (150 to 160 atoms): 33 to 374 s each on 16 vCPUs (AMD EPYC, AMD EPYC 9755, Intel Xeon).", "r²SCAN+rVV10 relaxation of a molecule in the DFT code, with the learned potential PET-MAD choosing the steps, 3 runs (7 to 10 atoms): 19 to 114 s each on 8 vCPUs (AMD EPYC, Intel Xeon).", "r²SCAN+rVV10 single point of a molecule in the DFT code, with a search for lower electronic states, 9 runs (7 to 10 atoms): 25 to 141 s each on 8 vCPUs (AMD EPYC, Intel Xeon).", "r²SCAN+rVV10 search for saddles and their ends in the DFT code, with the learned potential PET-MAD choosing the steps (160 atoms): 1,743 s on 16 vCPUs (Intel Xeon).", "rev-vdW-DF2 single point of a molecule in the DFT code, with a search for lower electronic states, 4 runs (7 to 10 atoms): 18 to 38 s each on 8 vCPUs (AMD EPYC).", "RPBE single point of a molecule in the DFT code, with a search for lower electronic states, 4 runs (7 to 10 atoms): 11 to 59 s each on 8 vCPUs (AMD EPYC, Intel Xeon).", "HSE06-D3(BJ) single point of a molecule in the DFT code, with a search for lower electronic states, 4 runs (7 to 10 atoms): 32 to 42 s each on 8 vCPUs (AMD EPYC).", "ωB97M-V single point of a molecule in the DFT code, with a search for lower electronic states, 2 runs (7 to 10 atoms): 50 to 82 s each on 8 vCPUs (AMD EPYC).", "rev-vdW-DF2 single point, with a search for lower electronic states, 3 runs (150 to 153 atoms): 28 to 48 s each on 16 vCPUs (AMD EPYC).", "RPBE single point, with a search for lower electronic states, 3 runs (150 to 153 atoms): 17 to 47 s each on 16 vCPUs (AMD EPYC, Intel Xeon 6975P-C).", "HSE06-D3(BJ) single point, with a search for lower electronic states (150 atoms): 15 s on one H100.", "ωB97M-V single point, with a search for lower electronic states (150 atoms): 19 s on one H100.", "rev-vdW-DF2 single points on 4 structures in the DFT code, with a search for lower electronic states (160 atoms): 234 s on 16 vCPUs (Intel Xeon).", "RPBE single points on 4 structures in the DFT code, with a search for lower electronic states (160 atoms): 165 s on 16 vCPUs (AMD EPYC).", "HSE06-D3(BJ) single points on 4 structures in the DFT code, with a search for lower electronic states (160 atoms): 52 s on one H100.", "ωB97M-V single points on 4 structures in the DFT code, with a search for lower electronic states (160 atoms): 91 s on one H100.", "r²SCAN+rVV10 single points on 4 structures in the DFT code, with a search for lower electronic states (160 atoms): 808 s on 16 vCPUs (Intel Xeon).", "r²SCAN+rVV10 force constants by finite differences in the DFT code, 5 runs (150 to 160 atoms): 354 to 1,429 s each on 16 vCPUs (AMD EPYC, AMD EPYC 9755).", "r²SCAN+rVV10 force constants by finite differences in the DFT code, 2 runs (7 to 10 atoms): 241 to 760 s each on 8 vCPUs (AMD EPYC, Intel Xeon).", "search for bound states with the learned potential PET-MAD and D3(BJ) (160 atoms): 251 s on 16 vCPUs (Intel Xeon).", "HSE06-D3(BJ) single point, with a search for lower electronic states (150 atoms): 21 s on one H200.", "ωB97M-V single point, with a search for lower electronic states (150 atoms): 25 s on one H200.", "search for low forms with the learned potential PET-MAD and D3(BJ) (153 atoms): 1,147 s on 16 vCPUs (Intel Xeon).", "HSE06-D3(BJ) single point, with a search for lower electronic states (153 atoms): 600 s on 16 vCPUs (Intel Xeon).", "ωB97M-V single point, with a search for lower electronic states (153 atoms): 448 s on 16 vCPUs (AMD EPYC).", "r²SCAN+rVV10 relaxation of a molecule in the DFT code, with the learned potential OrbMol-v2 choosing the steps, 2 runs (7 to 10 atoms): 19 to 20 s each on 16 vCPUs (AMD EPYC).", "a run of the DFT code that needed more memory, 2 runs (7 to 10 atoms): 33 to 47 s each on 8 vCPUs (AMD EPYC).", "ωB97M-V single point of a molecule in the DFT code, with a search for lower electronic states, 2 runs (7 to 10 atoms): 16 to 17 s each on one H200."]}